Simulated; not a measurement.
{"formula": "ZrPd2", "space_group": "I4/mmm", "property": "optical response and colour of a metal", "method": {"name": "r²SCAN", "program": "dft", "known_error": "In our tests on 21 metals, its reflectance near 633 nm missed the measured one by 4 percentage points in the median, but by 19 to 28 in copper, TiN and AuAl₂, and in an earlier test by 38 in VN."}, "notes": ["The spectrum is that of independent particles, without local fields or spin–orbit coupling. The free electrons' damping isn't calculated, but taken as 0.1 eV. The transitions between bands are smeared by 0.1 eV, and their lifetimes, which would smooth peaks and dips, are left out.", "A reflectance is a flat surface's at normal incidence, and the colour is that of its mirror reflection in daylight. They and ε are means over polarisations. The film is free-standing and has that mean ε, and the sunlight is AM1.5G. The sphere is far smaller than the wavelength, and a value for a range is a mean over photon energy. The dip is the lowest clear local minimum from 390 to 750 nm, and its place is only rough.", "The lowest plasmon is taken as the first energy at which ε₁ rises through zero with an ε₂ under 2, or under 5 if that zero is sharp. The strongest peak of energy loss can lie far higher. Over 8 eV ε₁ often grazes zero, so the plasmon can be many eV wide, and another zero could have counted. Its energy hasn't been tested against measurement."], "values": {"unscreened_plasma_energy_of_free_electrons_eV": 4.49, "least_unscreened_plasma_energy_over_polarisations_eV": 3.55, "polarisation_of_plasmon_and_onset": "across c", "lowest_plasmon_eV": 10.68, "interband_onset_eV": null, "reflectance_percent": {"450 nm": 43, "550 nm": 39, "633 nm": 38, "650 nm": 38}, "permittivity_at_633_nm": {"ε1": 8.3, "ε2": 9.6}, "dip_in_reflectance": {"wavelength_nm": 720, "reflectance_percent": 37}, "interband_ε2": {"0.5 eV": 29, "0.75 eV": 34, "1 eV": 29, "1.25 eV": 13, "1.5 eV": 8.3, "2 eV": 9.5, "3 eV": 16, "5 eV": 11}, "colour_CIELAB": {"L*": 69, "a*": 1, "b*": -5, "C*": 5}, "sunlight_absorbed_by_an_opaque_piece_percent": 51, "daylight_through_a_10_nm_film_percent": 36, "width_of_hyperbolic_range_eV": 0.0, "absorption_of_a_small_sphere_in_water_um2_per_um3": {"400 to 700 nm": 9.9, "700 to 1350 nm": 8.4}, "mean_interband_ε2_from_800_to_2500_nm": 23}, "structure": {"cell": {"a": 3.443, "c": 8.688}, "sites": [["Zr", "2a", 0, 0, 0], ["Pd", "4e", 0, 0, 0.3376]], "relaxed_in": "r²SCAN", "starting_structure": "a calculated one from the Materials Project"}, "ground_state": {"method": "r²SCAN", "program": "dft", "energy_above_hull_meV_per_atom": 12, "magnetic_order": "none"}, "notes_on_the_results": {"notes": ["The free electrons' plasma energy is 4.49 eV (4.9 across c and 3.5 along c). The plasmon is given for light polarised across c, where the crystal conducts best. That polarisation's ε₁ first rises through zero at 1.63 eV, but with an ε₂ of 9.6 that is too damped to count as a plasmon. The lowest zero that is sharp, or has little loss, is the plasmon at 10.68 eV.", "Up to 8 eV, the mean ε₂ of the transitions between bands has local peaks of 34 at 0.8 eV and 22 at 4.0 eV. For light polarised across c, the ε₂ of the transitions between bands is already over 1 at 0.3 eV, the lowest energy that is looked at, so no onset is given. A clear window, in which it stays under 1 just above the plasmon, is looked for only where the plasmon lies under 5 eV.", "Between 0.5 and 5 eV, a small sphere of it in water absorbs with its most prominent peak at 1.54 eV, where its cross-section for each volume is 13 μm² per μm³ and ε is −2.8 + 9.7i for the polarisation that absorbs most. By 5 eV that cross-section has risen further, to 48. The sphere's plasmon needs ε₁ near −3.5 and a small ε₂.", "From 1.10 eV to 1.62 eV, ε₁ is negative for one polarisation and positive for another, and that is the widest of several such stretches. But to count as hyperbolic it has to be larger in size than ε₂ in both, and no such range is 0.05 eV wide. Within that stretch it comes nearest at 1.40 eV, where ε is −8.3 + 12i across c and 5.8 + 8.2i along c."]}, "run_times": {"this_property": ["r²SCAN single point with independent-particle optics (3 atoms, 1,125 k-points, 32 empty bands): 1.8 min on 4 vCPUs (AMD EPYC)."]}}